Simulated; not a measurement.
{"subject": "Segregation of W in place of Ni to the Σ3 (112)[1-10] symmetric tilt boundary of NiAl (CsCl type)", "series": ["Guests in place of Ni at the Σ3 (112)[1-10] symmetric tilt boundary of NiAl (CsCl type), in which the guest changes", "W in place of Ni at the grain boundaries of NiAl (CsCl type), in which the boundary changes"], "method": "Plane-wave PAW r²SCAN, at a cutoff of 480 eV, with no spin–orbit coupling, zero-point energy or entropy. The periodic cell has 176 sites and one guest for every 0.80 nm² of the boundary, 9.5 Å from its images. Its size is fixed, and its second boundary, whose atoms are held, is 13.0 Å away. The learned potential PET-MAD proposed forms at the boundary from 33 starts. r²SCAN relaxed 4 of those forms, mostly the likeliest to be lowest. The perfect crystal, in a cell of 128 sites, was searched likewise. Throughout, the perfect crystal included, the guest replaces one Ni atom. It may prefer another sort of site, which isn't compared here. A guest beside a vacancy wasn't tried, and a large one may lie lower there. Relaxations ran to 0.015 eV/Å, looser than the program's default, on 5 k-points with a Gaussian smearing of 0.25 eV. Each energy is a single point on 29 k-points, at a smearing of 0.15 eV, with a search for lower electronic states, extrapolated to no smearing. In those the program solves a few k-points and interpolates to the rest, which isn't its default, and the search's trials take a coarser mesh. The other cells' meshes are about as dense. The other methods are such single points on r²SCAN's lowest structures, scaled to their own volume of NiAl: PBEsol (360 eV, lengths × 0.9993) and RPBE (360 eV, lengths × 1.0186). Neighbours are an element's atoms up to 1.25 times as far as its nearest. A Bader charge is left out where the program warned that the basins are ill-defined. A segregation energy is a form's energy less that of the guest's lowest form in the perfect crystal, so a negative one means that the boundary binds it. The perfect crystal's lowest form was also relaxed in r²SCAN in a cell of 432 sites. That changes its lowest energy by -0.12 eV in r²SCAN, and the segregation energies count from there. PBEsol and RPBE take r²SCAN's change. Whether the guest would dissolve or precipitate isn't tested.", "known_errors": "In our tests on 6 cases in conducting compounds, twice the area moved the lowest segregation energy by 0.03 eV on average (3% of the mean size, and at most 0.05 eV), and the change in the work of separation by 0.02 eV on average (2% of the mean size, and at most 0.03 eV). Harder searches on other potentials found a form over 0.05 eV lower, in the bulk or at the boundary, in 1 of 20 random cases, and on the faces in 1 of 20. The wider cells were of NiAl, RuAl and TiN, the searches were in those, ZrN and TaN, and neither had a silicide or an antisite. ", "lab_check": "Too few measurements could be compared to pass or fail our segregation energies in conducting compounds. Against the only one, a loosely measured free energy in NiAl, r²SCAN bound the guest too strongly, by 438% of the measured size.", "clean_boundary": {"method": "r²SCAN", "crystal": "CsCl type", "sigma": 3, "disorientation_deg": 60.0, "energy_J_m2": 0.427, "excess_volume_A": 0.12, "work_of_separation_J_m2": 3.9, "roomiest_hole_radius_A": 1.81, "roomiest_hole_radius_in_the_bulk_A": 1.6, "repeat_in_coincidence_cells": 1, "found_by": "A search of 1,011 trials on interatomic potentials, ranked by the learned PET-MAD, varied the grains' slide, the boundary's number of atoms and its repeat, at the crystal's composition. r²SCAN relaxed the lowest candidates, and this is the lowest of those that ended soundly, or the simplest that ties with it."}, "in_the_perfect_crystal": [{"form": "in place of Ni", "r²SCAN": {"site_without_the_guest": {"neighbours": "8 Al at a mean 2.48 Å and 6 Ni at a mean 2.86 Å", "Voronoi_volume_A3": 11.7}, "guest_to_neighbours_A": {"Al": [2.56, 2.56, 2.56, 2.56, 2.56, 2.56, 2.56, 2.56], "Ni": [2.89, 2.89, 2.89, 2.89, 2.9, 2.9]}, "guest_Voronoi_volume_A3": 12.7, "largest_move_of_the_host_A": 0.08, "guest_Bader_charge_e": -3.3, "guest_Hirshfeld_moment_muB": 0.0}, "PBEsol": {"guest_Hirshfeld_moment_muB": 0.0}, "RPBE": {"guest_Hirshfeld_moment_muB": 0.0}}], "at_the_boundary": [{"form": "in place of Ni, on the plane (the roomiest site)", "such_places_per_nm2": 4.98, "r²SCAN": {"site_without_the_guest": {"neighbours": "8 Al at a mean 2.52 Å and 6 Ni at a mean 2.88 Å", "Voronoi_volume_A3": 12.3}, "guest_to_neighbours_A": {"Al": [2.51, 2.6, 2.6, 2.6, 2.65, 2.65, 2.65, 2.65], "Ni": [2.8, 2.8, 2.8, 2.8, 2.98, 2.98]}, "guest_Voronoi_volume_A3": 13.1, "largest_move_of_the_host_A": 0.15, "guest_Bader_charge_e": -3.11, "guest_Hirshfeld_moment_muB": 0.0, "segregation_energy_eV": -0.47}, "PBEsol": {"guest_Hirshfeld_moment_muB": 0.0}, "RPBE": {"guest_Hirshfeld_moment_muB": 0.0}}, {"form": "in place of Ni, 1.3 Å from the plane", "such_places_per_nm2": 9.96, "r²SCAN": {"site_without_the_guest": {"neighbours": "7 Al at a mean 2.49 Å and 6 Ni at a mean 2.80 Å", "Voronoi_volume_A3": 12.0}, "guest_to_neighbours_A": {"Ni": [2.45, 2.86, 2.86, 2.89, 2.89, 3.0], "Al": [2.56, 2.58, 2.59, 2.59, 2.59, 2.59, 2.64]}, "guest_Voronoi_volume_A3": 13.1, "largest_move_of_the_host_A": 0.14, "guest_Bader_charge_e": -2.55, "guest_Hirshfeld_moment_muB": 0.0, "segregation_energy_eV": -0.19}}, {"form": "in place of Ni, 2.4 Å from the plane", "such_places_per_nm2": 9.96, "r²SCAN": {"site_without_the_guest": {"neighbours": "8 Al at a mean 2.48 Å and 6 Ni at a mean 2.88 Å", "Voronoi_volume_A3": 11.8}, "guest_to_neighbours_A": {"Al": [2.53, 2.53, 2.54, 2.55, 2.56, 2.56, 2.58, 2.59], "Ni": [2.88, 2.88, 2.88, 2.91, 2.91, 2.94]}, "guest_Voronoi_volume_A3": 12.7, "largest_move_of_the_host_A": 0.09, "guest_Bader_charge_e": -3.3, "guest_Hirshfeld_moment_muB": 0.0, "segregation_energy_eV": -0.05}}, {"form": "in place of Ni, 3.6 Å from the plane (the tightest site)", "such_places_per_nm2": 9.96, "r²SCAN": {"site_without_the_guest": {"neighbours": "8 Al at a mean 2.47 Å and 6 Ni at a mean 2.86 Å", "Voronoi_volume_A3": 11.6}, "guest_to_neighbours_A": {"Al": [2.53, 2.54, 2.54, 2.55, 2.55, 2.55, 2.57, 2.57], "Ni": [2.85, 2.86, 2.86, 2.9, 2.92, 2.92]}, "guest_Voronoi_volume_A3": 12.6, "largest_move_of_the_host_A": 0.1, "guest_Hirshfeld_moment_muB": 0.0, "segregation_energy_eV": 0.08}}], "lowest_form": {"segregation_energy_eV": {"r²SCAN": -0.47, "PBEsol": -0.47, "RPBE": -0.4}, "agreement": "The methods agree on the sign. In r²SCAN, PBEsol and RPBE the boundary binds the guest. They span 0.07 eV, or 15% of the largest."}, "cohesion": {"method": "The cell is parted at a weak cut, though not the weakest, by 13 Å of vacuum, with a dipole correction, and relaxed. The change in the work of separation is the guest's energy on the faces less that in its lowest form at the boundary (Rice and Wang's measure), so a positive one strengthens it and a negative one embrittles it. This is ideal brittle parting, with no plasticity, and it matters only as far as the guest gathers there. r²SCAN relaxed 3 of the potential's forms on the faces.", "lab_check": "Too few measurements could be compared to pass or fail our changes to cohesion in conducting compounds. r²SCAN had the right sign for 0 of 2 guests that mechanical tests find to strengthen NiAl's boundaries, or for 2 of 2 with the guest left where the cut finds it. No other compound was checked.", "with_the_guest_in_its_lowest_form_on_or_just_under_either_face": {"form": "in place of Ni, 0.8 Å beneath the outermost plane of a face that ends in Al and Ni, though open to the vacuum", "r²SCAN": {"site_without_the_guest": {"neighbours": "7 Al at a mean 2.48 Å and 5 Ni at a mean 2.82 Å", "Voronoi_volume_A3": 13.9}, "guest_to_neighbours_A": {"Al": [2.56, 2.59, 2.59, 2.59, 2.66, 2.66, 2.71], "Ni": [2.58, 2.58, 3.0, 3.04, 3.04]}, "largest_move_of_the_host_A": 0.21, "guest_Bader_charge_e": -2.03, "guest_Hirshfeld_moment_muB": 0.0, "change_in_work_function_eV": 0.07, "segregation_energy_eV": -0.38}, "PBEsol": {"guest_Hirshfeld_moment_muB": 0.0}, "RPBE": {"guest_Hirshfeld_moment_muB": 0.0}, "change_in_work_of_separation_eV_per_guest": {"r²SCAN": 0.1, "PBEsol": 0.1, "RPBE": 0.17}, "at_this_coverage": {"r²SCAN": {"J_m2": 0.02, "percent_of_the_clean_work": 0.5}}, "agreement": "The methods agree on the sign. In r²SCAN, PBEsol and RPBE it raises the work of this parting, which may not be the easiest. They span 0.07 eV, or 41% of the largest."}, "with_the_guest_left_where_that_cut_finds_it": {"form": "in place of Ni, in the outermost plane of a face that ends in Al and Ni", "r²SCAN": {"site_without_the_guest": {"neighbours": "5 Al at a mean 2.41 Å and 3 Ni at a mean 2.73 Å"}, "guest_off_that_site_A": 0.33, "guest_to_neighbours_A": {"Al": [2.54, 2.55, 2.62, 2.62, 2.64], "Ni": [2.64, 2.65, 3.11]}, "largest_move_of_the_host_A": 0.38, "guest_Bader_charge_e": -1.95, "guest_Hirshfeld_moment_muB": 0.82, "change_in_work_function_eV": 0.03, "segregation_energy_eV": 0.27}, "PBEsol": {"guest_Hirshfeld_moment_muB": 0.0}, "RPBE": {"guest_Hirshfeld_moment_muB": 0.35}, "change_in_work_of_separation_eV_per_guest": {"r²SCAN": 0.74, "PBEsol": 0.84, "RPBE": 0.84}, "at_this_coverage": {"r²SCAN": {"J_m2": 0.15, "percent_of_the_clean_work": 3.8}}, "agreement": "The methods agree on the sign. In r²SCAN, PBEsol and RPBE it raises the work of this parting, which isn't the easiest. They span 0.10 eV, or 12% of the largest."}}, "structure": {"about": "The lowest form at the boundary, relaxed in r²SCAN, in Å, from the guest outwards. The boundary is normal to z.", "cell": [[8.1, 4.96, 0.0], [-8.1, 4.96, 0.0], [0.0, 0.0, 25.951]], "atoms": "W 0.00 0.00 0.00; Al 0.00 -2.51 0.00; Al 0.00 2.60 0.00; Al 0.00 -0.70 -2.50; Al 0.00 -0.71 2.50; Al 2.07 0.99 1.32; Al -2.07 1.00 -1.32; Al -2.07 0.99 1.32; Al 2.07 1.00 -1.32; Ni -2.00 -1.49 -1.28; Ni 2.00 -1.48 -1.27; Ni -2.00 -1.49 1.28; Ni 2.00 -1.49 1.28; Ni 0.00 1.79 -2.38; Ni 0.00 1.79 2.38; Ni 0.00 -3.19 -2.41; Ni 0.00 -3.19 2.41; Ni 4.09 0.13 0.00; Ni -4.09 0.13 0.00; Ni -2.04 0.13 -3.62; Ni 2.05 0.13 -3.62; Ni 2.05 0.13 3.62; Ni -2.05 0.13 3.62; Ni -2.04 3.50 1.27; Ni 2.04 3.50 1.27; Ni -2.03 3.50 -1.27; Ni 2.04 3.50 -1.27; Al -4.03 -2.33 0.00; Al 4.03 -2.33 0.00; Al 2.03 -2.34 -3.59; Al -2.03 -2.34 -3.59; Al -2.03 -2.34 3.59; Al 2.03 -2.34 3.59; Al -4.05 -0.67 -2.40; Al -4.05 -0.68 2.40; Al 4.05 -0.68 2.40; Al 4.05 -0.67 -2.40; Al 0.00 0.96 -4.75; Al 0.00 0.96 4.75; Al -2.04 2.62 -3.57; Al -2.04 2.62 3.57; Al 2.04 2.62 3.57; Al 2.04 2.62 -3.57; Al 0.00 4.26 2.40; Al 0.00 4.26 -2.40; Ni 0.00 -4.89 0.00; Ni 0.00 -1.54 -4.78; Ni 0.00 -1.54 4.79; Ni -4.08 1.83 -2.34; Ni -4.08 1.83 2.34; Ni 4.08 1.83 2.34; Ni 4.08 1.83 -2.34; Ni 0.00 3.42 -4.72; Ni 0.00 3.41 4.72; Al 0.00 -4.01 -4.75; Al 0.00 -4.02 4.75; Al -6.08 0.96 -1.31; Al 6.08 0.96 1.32; Al -6.08 0.96 1.32; Al 6.08 0.96 -1.32; Al -2.03 -0.69 -5.93; Al 2.03 -0.69 -5.93; Al 2.03 -0.69 5.93; Al -2.03 -0.69 5.93; Al -4.06 0.97 -4.74; Al 4.06 0.97 4.74; Al -4.06 0.97 4.74; Al 4.06 0.97 -4.74; Ni -4.05 -1.51 -4.75; Ni 4.05 -1.51 -4.74; Ni -4.05 -1.51 4.75; Ni 4.05 -1.51 4.75; Ni -2.03 1.78 -5.90; Ni 2.03 1.78 -5.90; Ni -2.03 1.78 5.90; Ni 2.03 1.78 5.90; Ni 2.02 -3.18 -5.90; Ni -2.02 -3.18 -5.91; Ni 2.02 -3.18 5.91; Ni -2.02 -3.18 5.91; Ni -6.08 0.12 -3.59; Ni 6.08 0.12 -3.59; Ni -6.08 0.12 3.59; Ni 6.08 0.12 3.59; Ni 0.00 0.15 -7.10; Ni 0.00 0.15 7.10; Al 0.00 -2.34 -7.09; Al 0.00 -2.34 7.09; Al 0.00 2.62 -7.07; Al 0.00 2.62 7.07; Ni -4.05 0.16 -7.10; Ni -4.05 0.15 7.10; Ni 4.06 0.15 7.10; Ni 4.06 0.16 -7.10; Al -4.05 -2.33 -7.07; Al 4.05 -2.33 -7.07; Al -4.05 -2.33 7.07; Al 4.05 -2.33 7.08; Al -6.08 -0.70 -5.92; Al -6.08 -0.70 5.92; Al 6.08 -0.70 -5.92; Al 6.08 -0.70 5.92; Al -2.03 0.97 -8.26; Al 2.03 0.97 -8.26; Al -2.03 0.96 8.26; Al 2.03 0.96 8.26; Ni 0.00 -4.81 -7.11; Ni 0.00 -4.81 7.11; Ni 2.03 -1.51 -8.26; Ni -2.03 -1.51 -8.26; Ni -2.03 -1.51 8.26; Ni 2.03 -1.51 8.26; Ni -2.02 3.45 -8.24; Ni -2.02 3.45 8.25; Ni 2.02 3.45 -8.24; Ni 2.02 3.45 8.25; Al 0.00 -0.69 -9.42; Al 0.00 -0.70 9.42; Ni 0.00 1.80 -9.39; Ni 0.00 1.80 9.40; Ni 0.00 -3.16 -9.41; Ni 0.00 -3.16 9.41; Al -4.05 -0.69 -9.42; Al 4.05 -0.69 -9.42; Al -4.05 -0.70 9.42; Al 4.05 -0.70 9.42; Al -6.08 0.96 -8.26; Al 6.08 0.96 -8.26; Al -6.08 0.96 8.26; Al 6.08 0.96 8.26; Al 0.00 4.26 -9.42; Al 0.00 4.26 9.42; Ni -4.05 1.80 -9.40; Ni 4.05 1.80 -9.40; Ni -4.05 1.80 9.40; Ni 4.05 1.80 9.40; Ni 2.03 0.12 -10.62; Ni -2.03 0.12 -10.62; Ni 2.03 0.12 10.63; Ni -2.03 0.12 10.63; Al 2.03 -2.35 -10.60; Al -2.03 -2.35 -10.60; Al 2.03 -2.35 10.60; Al -2.03 -2.35 10.60; Al 2.03 2.61 -10.59; Al -2.02 2.61 -10.59; Al 2.03 2.61 10.60; Al -2.02 2.61 10.60; Al 0.00 0.95 -11.67; Al 0.00 0.95 11.67; Ni 0.00 -1.56 -11.71; Ni 0.00 -1.56 11.72; Ni 0.00 3.40 -11.71; Ni 0.00 3.40 11.72; Ni -6.07 0.12 -10.62; Ni 6.08 0.12 -10.62; Ni 6.08 0.12 10.63; Ni -6.07 0.12 10.63; Al 0.00 -4.01 -11.67; Al 0.00 -4.01 11.67; Al -4.05 0.95 -11.67; Al 4.05 0.95 -11.67; Al -4.05 0.95 11.67; Al 4.05 0.95 11.67; Ni -4.05 -1.56 -11.71; Ni 4.05 -1.56 -11.71; Ni -4.05 -1.56 11.72; Ni 4.05 -1.56 11.72; Al -2.02 -0.69 -12.97; Al 2.03 -0.69 -12.97; Ni -2.02 1.79 -12.97; Ni 2.03 1.79 -12.97; Ni -2.02 -3.17 -12.97; Ni 2.03 -3.17 -12.97; Al -6.07 -0.69 -12.97; Al 6.08 -0.69 -12.97"}, "run_times": ["relaxations with the learned potential PET-MAD, which propose the guest's sites, 3 runs (128 to 176 atoms): 66 to 337 s each on 16 vCPUs (AMD EPYC, Intel Xeon).", "r²SCAN relaxation, 10 runs (128 to 176 atoms): 71 to 403 s each on 8 vCPUs (AMD EPYC).", "r²SCAN single point, with a search for lower electronic states, in the DFT code, 9 runs (128 to 176 atoms): 30 to 94 s each on one H200.", "r²SCAN single point, with a search for lower electronic states, in the DFT code, 6 runs (128 to 432 atoms): 38 to 159 s each on one H100.", "PBEsol stresses of the perfect crystal, for its lattice, in the DFT code (2 atoms): 5 s on 16 vCPUs (AMD EPYC).", "PBEsol single point, with a search for lower electronic states, in the DFT code, 2 runs (128 to 176 atoms): 23 s each on one H200.", "PBEsol single point, with a search for lower electronic states, in the DFT code, 3 runs (128 to 176 atoms): 56 to 456 s each on 16 vCPUs (AMD EPYC).", "RPBE stresses of the perfect crystal, for its lattice, in the DFT code (2 atoms): 7 s on 16 vCPUs (AMD EPYC).", "RPBE single point, with a search for lower electronic states, in the DFT code, 3 runs (128 to 176 atoms): 18 to 36 s each on one H200.", "RPBE single point, with a search for lower electronic states, in the DFT code, 3 runs (128 to 176 atoms): 88 to 394 s each on 16 vCPUs (AMD EPYC).", "r²SCAN relaxation, 4 runs (176 atoms): 14 to 16 s each on one H200.", "r²SCAN relaxation, 2 runs (176 to 432 atoms): 21 to 23 s each on one H100.", "PBEsol single point, with a search for lower electronic states, in the DFT code, 2 runs (176 atoms): 33 to 46 s each on one H100.", "RPBE single point, with a search for lower electronic states, in the DFT code (176 atoms): 41 s on one H100."]}